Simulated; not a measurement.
{"formula": "Ti2AlN", "space_group": "P6_3/mmc", "property": "sound speeds, the Debye temperature, and rough estimates of the thermal conductivity", "method": {"name": "Christoffel's equation for sound, starting from the crystal as relaxed in RPBE", "program": "dft", "run_in": "RPBE", "by_quantity": ["Debye temperature, longitudinal speed of sound, transverse speed of sound: RPBE, from the elastic constants"], "in_general": "The elastic constants, from strained cells in the ground state's own method, give the speeds and the Debye temperature. Cahill's model gives the conductivity of a glass, and Slack's formula a rough one for the crystal, with no scattering calculated and the anharmonicity guessed from Poisson's ratio. In our test on 51 measured crystals, with r²SCAN's elastic constants, Slack's was typically off by a factor of 2.6, either way. The ground state's own program gives the stresses. Our own scripts fit the elastic constants to them, and apply the published formulas."}, "structure": {"cell": {"a": 3.013, "c": 13.737}, "sites": [["Ti", "4f", "1/3", "2/3", 0.5853], ["Al", "2c", "1/3", "2/3", 0.25], ["N", "2a", 0, 0, 0]], "relaxed_in": "RPBE", "starting_structure": "a calculated one from the Materials Project"}, "values": {"longitudinal_sound_speed_of_a_polycrystal_in_km/s": 8.45, "shear_sound_speed_of_a_polycrystal_in_km/s": 5.21, "Debye_mean_of_the_sound_speeds_in_km/s": 5.74, "highest_sound_speed_in_any_direction_in_km/s": 8.56, "lowest_sound_speed_in_any_direction_in_km/s": 4.91, "acoustic_impedance_of_a_polycrystal_in_MRayl": 35.5, "Debye_temperature_from_the_elastic_constants_in_K": 718, "least_lattice_thermal_conductivity_at_300_K_by_Cahill's_model_in_W/(m_K)": 1.38, "lattice_thermal_conductivity_at_300_K_by_Slack's_formula_in_W/(m_K)": null}, "notes_on_the_results": {"notes": ["Sound, from the elastic constants by the DFT code's RPBE: in a polycrystal 8.45 km/s lengthwise and 5.21 in shear, from a bulk modulus of 148 GPa, a shear modulus of 114 GPa and a density of 4.21 g/cm³. Its acoustic impedance is 35.5 MRayl.", "The three waves' speeds in km/s are 8.41, 5.37 and 5.28 along a; 8.11, 5.37 and 5.37 along c. Over all directions they range from 4.91 to 8.56.", "Debye temperature: 718 K, from a mean speed of 5.74 km/s, which is over the single crystal's directions and weights the slowest waves most.", "Cahill's model gives 1.38 W/(m K) at 300 K for the conductivity that its lattice would have as a glass, which is roughly the least that it could have.", "In RPBE it is a metal, whose electrons carry and scatter heat, so Slack's estimate is left out."]}, "run_times": {"this_calculation": ["RPBE relaxation in a fixed cell for the elastic constants, 4 runs (8 atoms, 2,420 k-points): from 8 s (3 steps) to 24 s (4 steps) on 16 vCPUs, summing to 65 s."]}}